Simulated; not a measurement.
{"formula": "CsCuPS4", "space_group": "I4/mcm", "property": "electric field gradients and quadrupole couplings", "method": {"name": "r²SCAN+rVV10", "program": "dft", "known_error": "In our tests on 74 crystals, none a known magnet or with a U, 83 quadrupole couplings lay typically 10% from the measured ones, but small ones can be far off, and in four salts with nearly degenerate d orbitals Fe's Mössbauer splittings were mostly 1.6 to 3 times too large."}, "notes": ["The gradients are for atoms at rest. Vzz is the tensor's principal value of largest size. A coupling is the size of eQVzz/h, for the isotope's tabulated quadrupole moment Q (Stone, IAEA, INDC(NDS)-0833, 2021).", "The gradients are those of the magnetic state, whose order, uneven filling of the orbitals or slight distortion can give a site a gradient or an asymmetry that the structure's symmetry forbids. Where it makes a site's atoms differ, the largest is given. An NQR line leaves out the hyperfine field of that order, which would split it.", "The remaining notes are on the crystal's structure and ground state.", "Without a U, the gap in r²SCAN+rVV10 of a compound with moments on an open d shell can be several times too narrow.", "r²SCAN+rVV10 can choose the wrong magnetic order, or give one to a crystal that really has none."], "structure": {"cell": {"a": 8.513, "c": 11.994}, "sites": [["Cs", "4a", 0, 0, 0.25], ["Cu", "4d", 0, 0.5, 0], ["P", "4b", 0, 0.5, 0.25], ["S", "16l", 0.1304, 0.6304, 0.1404]], "relaxed_in": "r²SCAN+rVV10", "starting_structure": "a calculated one from the Open Quantum Materials Database"}, "values": {"sites": {"Cs": {"Vzz_1e21_V_per_m2": 8.0, "asymmetry": 0.0, "isotope": "133Cs", "quadrupole_coupling_size_MHz": 0.663, "highest_NQR_line_MHz": 0.142}, "Cu": {"Vzz_1e21_V_per_m2": -2.61, "asymmetry": 0.29, "Vzz_axis": "at right angles to c", "isotope": "63Cu", "quadrupole_coupling_size_MHz": 13.9, "highest_NQR_line_MHz": 7.04}, "P": {"Vzz_1e21_V_per_m2": -0.55, "asymmetry": 0.0}, "S": {"Vzz_1e21_V_per_m2": 16.5, "asymmetry": 0.6, "isotope": "33S", "quadrupole_coupling_size_MHz": 27.7, "highest_NQR_line_MHz": 14.6}}}, "ground_state": {"method": "r²SCAN+rVV10", "program": "dft", "energy_above_hull_meV_per_atom": 38, "magnetic_order": "antiferromagnetic"}, "notes_on_the_results": {"notes": ["By Löwdin's projections, Cu's d orbitals hold 9.57 electrons, and dxy + dx²−y² − (dxz + dyz)/2 − dz² is −0.36, with z along the axis of Vzz. These counts move charge from anions to cations, so they compare only between sites with like neighbours, and to about 0.03 electron. A positive imbalance makes Vzz more positive, but uneven p orbitals, which aren't counted, often outweigh it."]}, "run_times": {"this_property": ["r²SCAN+rVV10 single point with electric field gradients (28 atoms, 54 k-points, spin-polarised): 36 s on 16 vCPUs (Intel Xeon).", "r²SCAN+rVV10 single point (28 atoms, 54 k-points, spin-polarised): 20 s on 16 vCPUs (AMD EPYC).", "Together these used 15 vCPU-minutes."]}}